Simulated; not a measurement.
{"formula": "KTl2HoCl6", "space_group": "R-3", "property": "electric field gradients and quadrupole couplings", "method": {"name": "r²SCAN+rVV10", "program": "our DFT code", "known_error": "In our tests on 74 crystals, 83 quadrupole couplings of various elements lay typically 10% from the measured ones, and within 25% four times in five, though small ones can be far off."}, "notes": ["The gradients are for atoms at rest. Vzz is the tensor's principal value of largest size. A coupling is the size of eQVzz/h, for the isotope's tabulated quadrupole moment Q (Stone, IAEA, INDC(NDS)-0833, 2021).", "Spin–orbit coupling is left out, which can move the gradients at and beside Tl. In our tests it moved some heavy elements' by next to nothing, and Bi's in Bi₂Se₃ by over half.", "We haven't compared a gradient at Tl with measurement, so the known error doesn't cover it.", "Any hyperfine field from the 4f moments of Ho is left out.", "The remaining notes are on the crystal's structure and ground state.", "Ho is calculated as trivalent, with its 4f electrons held in the core, so their moment and levels are left out. Its PAW file is pslibrary's, regenerated with an added f projector that was set by agreement with VASP.", "The gap in r²SCAN+rVV10 is usually too narrow, but the 4f levels that are left out, above all Pr's and Tb's, can really lie inside a wide gap, and make the real one narrower still.", "With spin–orbit coupling a gap in r²SCAN+rVV10 is usually too narrow, so it needn't be nearer the real one than the gap without.", "The ground state's values with spin–orbit coupling are our DFT code's without it, plus the changes that VASP finds in r²SCAN, since our DFT code can't add it with our PAW files that hold 4f electrons in the core."], "caution": "The crystal's structure or ground state is in some doubt; see the notes after the results.", "structure": {"cell": {"a": 7.907, "c": 17.281}, "sites": [["K", "3a", 0, 0, 0], ["Tl", "6c", 0, 0, 0.2652], ["Ho", "3b", 0, 0, 0.5], ["Cl", "18f", 0.0446, 0.2873, 0.5884]], "relaxed_in": "r²SCAN+rVV10", "starting_structure": "a calculated one from the Alexandria database"}, "values": {"sites": {"K": {"Vzz_1e21_V_per_m2": 1.69, "asymmetry": 0.0, "isotope": "39K", "quadrupole_coupling_size_MHz": 2.47, "highest_NQR_line_MHz": 1.23}, "Tl": {"Vzz_1e21_V_per_m2": 4.18, "asymmetry": 0.0}, "Ho": {"Vzz_1e21_V_per_m2": null}, "Cl": {"Vzz_1e21_V_per_m2": 2.37, "asymmetry": 0.51, "Vzz_axis": "at 17° to its shortest bond (to Ho)", "isotope": "35Cl", "quadrupole_coupling_size_MHz": 4.69, "highest_NQR_line_MHz": 2.45}}}, "ground_state": {"method": "r²SCAN+rVV10", "program": "our DFT code", "energy_above_hull_meV_per_atom": 36, "magnetic_order_without_4f_moments": "none"}, "notes_on_the_results": {"notes": ["In 10²¹ V/m², Vzz comes out as −0.48 (asymmetry 0.00) at Ho. That isn't given as a value, since the 4f electrons are frozen as a round shell, which leaves out their own gradient.", "By Löwdin's projections, Cl's p orbital along the axis of Vzz holds 1.81 electrons, and the two across it 1.86 each on average. These counts move charge from anions to cations, so they compare only between sites with like neighbours, and to about 0.03 electron. In our tests an imbalance of under 0.2 electron followed the gradient poorly.", "The remaining notes are on the crystal's structure and ground state.", "The crystal's relaxation moved far from the starting structure.", "The crystal's relaxation began in space group R3 with 10 atoms in the primitive cell, and ended within 0.03 Å of the higher symmetry of space group R-3.", "The ground state's band edges weren't searched for again with spin–orbit coupling, so its gap with that may be too wide."]}, "run_times": {"this_property": ["Our DFT code, r²SCAN+rVV10 single point with electric field gradients (10 atoms, 5×5×5 k-mesh): 11 s on 4 vCPUs (AMD EPYC).", "Our DFT code, r²SCAN+rVV10 single point (10 atoms, 5×5×5 k-mesh): 13 s on 4 vCPUs (AMD EPYC).", "Together these used 96 vCPU-seconds."]}}